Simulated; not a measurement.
{"formula": "Co3InSnS2", "space_group": "R-3m", "property": "dielectric response", "method": {"name": "r²SCAN perturbation theory, at 0 K", "program": "dft", "known_error": "In our tests against measurements, in r²SCAN, electronic permittivities over 5, in transition metals' compounds, were typically 16% too high (12 crystals), and static ones over 40 were from 6 to 130% too high, the largest worst (8, mostly measured at room temperature)."}, "notes": ["The indices and the reflectance, at normal incidence, hold well below the gap and above the vibrations, and the polarisability is by Clausius and Mossotti's relation. A single permittivity is a mean over directions, and the single index and the reflectance follow from the mean electronic permittivity. The principal indices are listed lowest first, and the birefringence is their spread.", "Tensors have x along a and y in the plane of a and b, and a Born tensor is that of the atom at its site's listed position, with a row for each direction of the field.", "The listed frequencies are harmonic, at Γ and transverse, with each degenerate set given once. Stability away from Γ wasn't calculated.", "The values leave out spin–orbit coupling.", "The remaining notes are on the crystal's structure and ground state.", "r²SCAN puts the magnetic metals Cr, Fe and Co too low in energy beside many of their compounds, so this crystal's energy above the hull may be too high."], "caution": "Some of these results are doubtful; see the notes after them.", "structure": {"cell": {"a": 5.252, "c": 13.528}, "sites": [["Co", "9d", 0.5, 0, 0.5], ["In", "3a", 0, 0, 0], ["Sn", "3b", 0, 0, 0.5], ["S", "6c", 0, 0, 0.279]], "relaxed_in": "r²SCAN", "starting_structure": "a calculated one from the Materials Project"}, "values": {"static_permittivity": 51.9, "electronic_permittivity": 30.4, "ionic_permittivity": 21.5, "refractive_index": 5.51, "principal_refractive_indices": [4.212, 6.057, 6.057], "birefringence": 1.845, "reflectance_below_the_gap": 0.48, "electronic_polarisability_Å3_per_formula_unit": 23.3, "static_permittivity_tensor": [[52.5, 0, 0], [0, 52.5, 0], [0, 0, 50.7]], "electronic_permittivity_tensor": [[36.7, 0, 0], [0, 36.7, 0], [0, 0, 17.7]], "born_charges_e": [{"site": "Co", "mean": -2.96, "tensor": [[-1.08, 0, 0], [0, -6.15, -0.75], [0, 1.37, -1.65]]}, {"site": "In", "mean": 3.29, "tensor": [[2.73, 0, 0], [0, 2.73, 0], [0, 0, 4.41]]}, {"site": "Sn", "mean": 5.24, "tensor": [[5.49, 0, 0], [0, 5.49, 0], [0, 0, 4.73]]}, {"site": "S", "mean": 0.18, "tensor": [[1.31, 0, 0], [0, 1.31, 0], [0, 0, -2.1]]}], "infrared_active_frequencies_cm-1": [68, 100, 169, 169, 173, 272, 279, 391, 402], "permittivity_that_each_adds": [8.68, 1.21, 1.89, 6.15, 2.1, 0.0, 0.08, 1.26, 0.14], "other_optical_frequencies_cm-1": [147, 320, 425], "highest_polar_longitudinal_frequency_cm-1": 407}, "ground_state": {"method": "r²SCAN", "program": "dft", "energy_above_hull_meV_per_atom": 34, "magnetic_order": "none"}, "notes_on_the_results": {"notes": ["The k-mesh may be coarse for the vibrations. It wasn't refined further, since a small error in their forces would change the static permittivity by under 4%.", "The least direct gap is only 0.61 eV in r²SCAN, whose gaps are usually too narrow, so the electronic permittivity and the figures that follow from it may be too large. In our tests r²SCAN's ε∞ was 7% above measurement in GaAs, but 29% in Cu₂O, whose band edge has d states.", "Of the 21.5 that the ions add to the mean permittivity, 8.68 comes from the vibration at 68 cm⁻¹ (kinetic energy 75% Sn and 13% Co), 6.15 from that at 169 cm⁻¹ (76% Co and 23% Sn) and 2.10 from that at 173 cm⁻¹ (65% In, 20% Co and 15% S). The polar vibrations' mean frequency, weighted by what each adds and taken over inverse squares, is 95 cm⁻¹.", "The lowest optical vibration's kinetic energy is 75% Sn and 13% Co, and the highest one's 100% S.", "With so narrow a gap the electronic permittivity can be far off.", "The structure's symmetry forbids piezoelectricity.", "The remaining notes are on the crystal's structure and ground state.", "In r²SCAN, a gap as narrow as this crystal's is often half the real one, or less."]}, "run_times": {"this_property": ["r²SCAN DFPT Γ-point phonons, permittivity and Born charges with their ground state (7 atoms, 7×7×7 k-mesh, further k-points of its own for the field's response): 45 s on 16 vCPUs (AMD EPYC)."]}}